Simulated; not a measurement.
{"formula": "CdGa2Cl8", "space_group": "C2/m", "property": "refractive index and optical absorption", "method": {"name": "r²SCAN+rVV10 by independent particles, moved to HSE06's gap, without excitons, local fields, phonons or spin–orbit coupling", "program": "dft", "known_error": "In our tests on 54 crystals with direct gaps over 1.2 eV, it missed the refractive index measured below the gap by 3% on average, while Abbe numbers were about a quarter too high, and absorption near the edge was often only half the measured."}, "notes": ["Local fields would lower the index and the absorption most for light polarised perpendicular to its chains.", "The onsets rest on HSE06's gap, which is too narrow in such halides, and leave out excitons, which lower a real edge and so take back part of that error. In our tests on five, that gap lay from 1.5 eV under the measured edge of absorption to 0.3 above it.", "The remaining notes are on the crystal's structure and ground state.", "The gap of a halide in r²SCAN+rVV10 is typically 25 to 35% too narrow, by our tests."], "structure": {"cell": {"a": 12.774, "b": 7.568, "c": 6.077, "beta": 95.35}, "sites": [["Cd", "2a", 0, 0, 0], ["Ga", "4i", 0.1841, 0, 0.6317], ["Cl", "4i", 0.1767, 0, 0.268], ["Cl", "4i", 0.346, 0, 0.7528], ["Cl", "8j", 0.0931, 0.2247, 0.7509]], "relaxed_in": "r²SCAN+rVV10", "starting_structure": "a calculated one from the Open Quantum Materials Database"}, "values": {"refractive_index_at_long_wavelengths": 1.75, "electronic_permittivity": 3.06, "refractive_index_at_589_nm": 1.78, "refractive_index_at_589_nm_by_polarisation": {"along b": 1.74, "at 31° from c": 1.78, "at 26° from a": 1.8}, "birefringence_at_long_wavelengths": 0.059, "birefringence_at_589_nm": 0.063, "abbe_number": 40, "onset_of_direct_absorption_at_1_per_μm_eV": 5.31, "onset_above_band_gap_eV": 0.13, "onset_of_direct_absorption_at_10_per_μm_eV": 5.92, "direct_absorption_at_589_nm_per_μm": 0, "efficiency_of_an_ideal_solar_cell_0.5_μm_thick_by_direct_absorption_percent": 0.0}, "ground_state": {"method": "r²SCAN+rVV10", "program": "dft", "energy_above_hull_meV_per_atom": 9, "magnetic_order": "none"}, "notes_on_the_results": {"notes": ["Every transition is moved up by 0.90 eV, which makes the least direct gap 5.18 eV, as in HSE06. That is also its band gap.", "The transition across r²SCAN+rVV10's least direct gap, at Γ, is forbidden or nearly so: its Kane energy 2|p|²/m is under 0.01 eV. The first transition at that point whose mean Kane energy is 1 eV or more lies 0.05 eV higher.", "Some polarisation reaches 1 per μm at 5.24 eV, and at 5.60 eV all of them do, a spread of 0.36 eV. The first polarisation lies along b and the last at 4° from a, 90° apart.", "Up to 12 eV, the mean ε₂, smoothed by 0.1 eV, has peaks of 1.8 at 6.7 eV, 4.3 at 9.0 eV and 4.3 at 11.2 eV.", "The remaining notes are on the crystal's structure and ground state.", "The crystal lies 9 meV per atom above another structure of this formula, one from the Materials Project in space group Pc."]}, "run_times": {"this_property": ["HSE06 single point with band energies (11 atoms, 3×3×3 k-mesh, bands at 6 k-points): 12 s on 16 vCPUs (AMD EPYC).", "r²SCAN+rVV10 single point with independent-particle optics (11 atoms, 60 k-points, 104 bands, k·p interpolation between the k-points): 66 s on 4 vCPUs (Intel Xeon).", "r²SCAN+rVV10 single point with independent-particle optics (11 atoms, 60 k-points, 1 k-point for the optics, 27 empty bands): 35 s on 4 vCPUs (Intel Xeon).", "Together these used 9.9 vCPU-minutes."]}}